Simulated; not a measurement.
{"formula": "KBrF4", "space_group": "I4/mcm", "property": "spin–orbit splittings at the band edges", "method": {"name": "r²SCAN with spin–orbit coupling", "program": "dft", "known_error": "In our tests on 11 semiconductors with no atom heavier than tellurium, r²SCAN's split-off energies were typically 5% under the measured ones (in Carrier and Wei, arXiv:cond-mat/0403409), while its gaps are usually too narrow, and its spin splittings have had only one test against measurement (Sakano et al., arXiv:1205.3005)."}, "notes": ["The bands, and so the gap, were made self-consistent with spin–orbit coupling, with no atom moved.", "The crystal has an inversion, which with time reversal keeps every level twofold, so no band's spins are split.", "Coordinates of k are in the reciprocal axes of the conventional cell.", "The remaining notes are on the crystal's structure and ground state.", "The gap of a halide in r²SCAN is typically 25 to 35% too narrow, by our tests."], "caution": "The crystal's structure or ground state is in some doubt; see the notes after the results.", "structure": {"cell": {"a": 6.17, "c": 11.058}, "sites": [["K", "4a", 0, 0, 0.25], ["Br", "4d", 0, 0.5, 0], ["F", "16l", 0.1551, 0.6551, 0.1226]], "relaxed_in": "r²SCAN", "starting_structure": "a measured one from the Crystallography Open Database"}, "values": {"r²SCAN_gap_without_the_coupling_eV": 3.8, "r²SCAN_gap_with_the_coupling_eV": 3.77, "valence_top_at": "Γ", "conduction_bottom_at": "zone-boundary point k = (0, 0, 1)", "valence_spin_splitting_meV": 0, "valence_spin_splitting_coefficient_α_eV_Å": 0, "conduction_spin_splitting_meV": 0, "conduction_spin_splitting_coefficient_α_eV_Å": 0}, "ground_state": {"method": "r²SCAN", "program": "dft", "energy_above_hull_meV_per_atom": 0, "magnetic_order": "none"}, "notes_on_the_results": {"notes": ["Without the coupling, neither edge is a threefold level that lies clear of the other bands, so no split-off energy is given.", "The remaining notes are on the crystal's structure and ground state.", "Learned potentials relaxed some other structures of this formula and put them higher, and DFT didn't calculate them, so one may still be lower."]}, "run_times": {"this_property": ["r²SCAN+SOC single point with band energies (12 atoms, 75 k-points, with a search for the band edges over many further k-points): 7 s on 16 vCPUs (AMD EPYC)."]}}